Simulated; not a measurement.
{"formula": "La3ZrIn12", "space_group": "P4/mmm", "property": "plasma frequency and Fermi velocity", "method": {"name": "r²SCAN", "program": "The DFT code and BoltzTraP2 26.3.1", "known_error": "In our tests on 28 metals, its plasma frequencies missed the measured ones by 13% in the median and were mostly too high, most of all in the magnets Fe and FeSn, at 1.7 and 2.6 times the measured."}, "notes": ["BoltzTraP2 interpolated the bands from 2436 irreducible k-points. The sums over the Fermi surface are at 300 K, without spin–orbit coupling. The plasma frequency is Drude's, unscreened. All electrons are taken to have one mean free path λ, which isn't calculated. Correlations that make electrons heavier are left out."], "values": {"plasma_frequency_eV": 4.42, "rms_fermi_velocity_1e5_m_per_s": 6.97, "resistivity_times_mean_free_path_1e-16_ohm_m2": 19.3, "lowest_plasma_frequency_eV": 3.98, "highest_plasma_frequency_eV": 4.62, "resistivity_times_mean_free_path_along_best_axis_1e-16_ohm_m2": 17.6, "resistivity_times_mean_free_path_along_worst_axis_1e-16_ohm_m2": 23.8}, "structure": {"cell": {"a": 4.696, "c": 18.772}, "sites": [["La", "1a", 0, 0, 0], ["La", "2g", 0, 0, 0.2599], ["Zr", "1b", 0, 0, 0.5], ["In", "1c", 0.5, 0.5, 0], ["In", "1d", 0.5, 0.5, 0.5], ["In", "2h", 0.5, 0.5, 0.254], ["In", "4i", 0, 0.5, 0.1292], ["In", "4i", 0, 0.5, 0.3861]], "relaxed_in": "r²SCAN", "starting_structure": "a calculated one from the Alexandria database"}, "ground_state": {"method": "r²SCAN", "program": "dft", "energy_above_hull_meV_per_atom": 17, "magnetic_order": "none"}, "notes_on_the_results": {"notes": ["The plasma frequency is 4.62 eV in the ab plane and 3.98 along c, with a root mean square of 4.42. On their own k-mesh, these sums have 0.40 states per eV and atom at the Fermi level.", "The resistivity times λ is 17.6 × 10⁻¹⁶ Ω m² in the ab plane and 23.8 along c, with a harmonic mean of 19.3."]}, "run_times": {"this_property": ["r²SCAN single point with band energies, 12 runs (16 atoms, 144 k-points): from 8 s (bands at 30 k-points) to 1.8 min (bands at 1,218 k-points) on 16 vCPUs (AMD EPYC), summing to 12 min.", "BoltzTraP2, band interpolation and Boltzmann transport, 6 runs (16 atoms, 8 bands): from 4 s (30 irreducible k-points) to 43 s (2,436 irreducible k-points) on 4 vCPUs (AMD EPYC), summing to 77 s.", "Together these used 3.2 vCPU-hours."]}}